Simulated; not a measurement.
{"formula": "Sr3Ru2O7", "space_group": "I4/mmm", "property": "pair of antisites", "of": {"defect": "Ru and Sr on each other's sites", "charge": 0}, "method": {"name": "r²SCAN supercell, relaxed in a fixed cell", "program": "dft", "known_error": "It wasn't checked against measurement; in seven tests a larger cell changed it by up to 0.34 eV, and may change it by more where the two atoms aren't neighbours or leave their sites."}, "notes": ["Two nearby atoms of unlike elements, from among Ru and Sr, were exchanged in a ferromagnetic supercell of 108 atoms that repeats every 11.8 Å, and all atoms were relaxed in the fixed cell.", "An element's sites are numbered in the order in which the structure lists them.", "The remaining notes are on the crystal's structure and ground state.", "A real form can lie above another if it is made at high pressure or temperature. DFT can also misrank two forms, as r²SCAN puts rutile above anatase, and hcp Co above bcc.", "Without a U, r²SCAN can turn an insulating oxide or halide with moments into a metal.", "r²SCAN can give a metal moments that are too large, or that the real one lacks, and can choose the wrong order."], "caution": "The crystal's structure or ground state is in some doubt; see the notes after the results.", "values": {"energy_to_exchange_two_nearby_atoms_eV": 5.25}, "structure": {"cell": {"a": 3.942, "c": 20.278}, "sites": [["Sr", "2a", 0, 0, 0], ["Sr", "4e", 0, 0, 0.1837], ["Ru", "4e", 0, 0, 0.4024], ["O", "2b", 0, 0, 0.5], ["O", "4e", 0, 0, 0.3043], ["O", "8g", 0, 0.5, 0.0963]], "relaxed_in": "r²SCAN", "starting_structure": "a calculated one from the Materials Project"}, "ground_state": {"method": "r²SCAN", "program": "dft", "energy_above_hull_meV_per_atom": 6, "magnetic_order": "ferromagnetic", "kind_of_order_is_decided_in_this_method": false}, "notes_on_the_results": {"notes": ["The cheapest pair is Ru–Sr2 (3.29 Å), whose exchange takes 5.25 eV.", "The mean distance to the atoms that were nearest to each site goes from 1.98 to 2.28 Å with Sr on Ru's site (6 O, which end at 2.23 to 2.39 Å) and from 2.61 to 2.56 Å with Ru on Sr2's site (5 O, which end at 1.91 to 3.48 Å). The distances that shorten by 0.4 Å or more, to under 3.6 Å, are 1 O–Ru from 2.44 to 1.91 Å, 2 O–Ru from 2.65 to 1.97 Å, 1 Ru–Sr from 3.87 to 3.32 Å, 4 O–O from 3.94 to 3.35 Å and 6 O–O from 3.93 to 3.51 Å. Besides, 1 Ru and 2 O move by 0.7 to 0.9 Å.", "The exchanged atoms' moments: Ru −1.5 μB, against +1.1 on its own site. Each is counted in a sphere whose size follows the atom's shortest bond, so part of a change can come from that. It changes the crystal's net moment by −4.65 μB.", "A learned potential (PET-OMat) finds the crystal itself ready to distort, which may be its own error, so DFT started from the undistorted crystal. Other minima weren't looked for, and one may be lower. Also relaxed: Ru–Sr1 (3.42 Å), 1.48 eV higher. That comparison is only on the relaxation's coarser k-points.", "The remaining notes are on the crystal's structure and ground state.", "The crystal lies 6 meV per atom above another structure of this formula, one from the Materials Project in space group Ccce.", "The magnetic order is undecided, since the lowest states are too close to rank with confidence.", "The ground state leaves out spin–orbit coupling, which is strong on Ru, and can change or remove the moments, and with them the order and any gap."]}, "run_times": {"this_property": ["The learned potential PET-OMat, relaxations of a supercell with an antisite pair (108 atoms, 2 defect positions): 77 s on 16 vCPUs (Intel Xeon).", "r²SCAN relaxation in a fixed cell, 5 runs (108 atoms, 16 k-points, spin-polarised): from 4.0 min (5 steps) to 11 min (14 steps) on 16 vCPUs (AMD EPYC), summing to 35 min.", "r²SCAN single point, 3 runs (spin-polarised): from 11 s (12 atoms, 1,125 k-points) to 2.7 min (108 atoms, 16 k-points) on 16 vCPUs (AMD EPYC), summing to 5.5 min.", "r²SCAN single point (12 atoms, 144 k-points, spin-polarised): 12 s on 4 vCPUs (Intel Xeon 6975P-C).", "r²SCAN single point, 2 runs (108 atoms, 5×5×5 k-mesh, spin-polarised): 9.9 to 10 min each on 32 vCPUs (AMD EPYC).", "Together these used 22 vCPU-hours.", "Its runs, timed or not, include those on the perfect crystal."]}}